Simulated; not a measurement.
{"formula": "LaBiO3", "space_group": "R3c", "property": "dielectric response", "method": {"name": "r²SCAN perturbation theory, at 0 K", "program": "dft", "known_error": "In our tests of r²SCAN on salts of Pb or Bi, without spin–orbit coupling, the static permittivity was typically 17% from the measured one and up to 68% (12 crystals), and no electronic permittivity under 10 was compared with a measurement."}, "notes": ["r²SCAN can greatly overstate the polar distortion of a salt of Pb or Bi, and the frequencies and the static permittivity may then be well off.", "The indices and the reflectance, at normal incidence, hold well below the gap and above the vibrations, and the polarisability is by Clausius and Mossotti's relation. A single permittivity is a mean over directions, and the single index and the reflectance follow from the mean electronic permittivity. The principal indices are listed lowest first, and the birefringence is their spread.", "Tensors have x along a and y in the plane of a and b, and a Born tensor is that of the atom at its site's listed position, with a row for each direction of the field.", "The listed frequencies are harmonic, at Γ and transverse, with each degenerate set given once. Stability away from Γ wasn't calculated.", "The static permittivity is for a cell that keeps its shape, so it leaves out any part from a piezoelectric strain.", "The remaining notes are on the crystal's structure and ground state.", "With spin–orbit coupling a gap in r²SCAN is usually too narrow, so it needn't be nearer the real one than the gap without."], "caution": "Some of these results are doubtful; see the notes after them.", "values": {"static_permittivity": 23.4, "electronic_permittivity": 5.09, "ionic_permittivity": 18.3, "refractive_index": 2.26, "principal_refractive_indices": [2.225, 2.272, 2.272], "birefringence": 0.047, "reflectance_below_the_gap": 0.149, "electronic_polarisability_Å3_per_formula_unit": 11.8, "static_permittivity_tensor": [[25.1, 0, 0], [0, 25.1, 0], [0, 0, 19.9]], "electronic_permittivity_tensor": [[5.16, 0, 0], [0, 5.16, 0], [0, 0, 4.95]], "born_charges_e": [{"site": "La", "mean": 4.13, "tensor": [[4.32, 0.25, 0], [-0.25, 4.32, 0], [0, 0, 3.77]]}, {"site": "Bi", "mean": 4.24, "tensor": [[4.39, -0.43, 0], [0.43, 4.39, 0], [0, 0, 3.94]]}, {"site": "O", "mean": -2.79, "tensor": [[-2.43, 0.6, -0.83], [0.26, -3.37, 0.21], [-0.8, 0, -2.57]]}], "infrared_active_frequencies_cm-1": [85, 125, 148, 159, 213, 214, 257, 268, 287, 338, 377, 403, 439], "permittivity_that_each_adds": [1.13, 0.12, 0.1, 0.81, 3.2, 5.63, 1.76, 2.91, 1.64, 0.03, 0.61, 0.29, 0.05], "other_optical_frequencies_cm-1": [97, 174, 216, 487, 546], "highest_polar_longitudinal_frequency_cm-1": 548}, "structure": {"cell": {"a": 6.343, "c": 14.748}, "sites": [["La", "6a", 0, 0, 0], ["Bi", "6a", 0, 0, 0.2247], ["O", "18b", 0.0137, 0.27, 0.1279]], "relaxed_in": "r²SCAN", "starting_structure": "a calculated one from the Materials Project"}, "ground_state": {"method": "r²SCAN", "program": "dft", "energy_above_hull_meV_per_atom": 83, "magnetic_order": "none"}, "notes_on_the_results": {"notes": ["The k-mesh may be coarse for the vibrations. It wasn't refined further, since a small error in their forces would change the static permittivity by under 4%.", "Of the 18.3 that the ions add to the mean permittivity, 5.63 comes from the vibration at 214 cm⁻¹ (kinetic energy 91% O), 3.20 from that at 213 cm⁻¹ (97% O) and 2.91 from that at 268 cm⁻¹ (90% O). The lowest vibration that adds 0.1 or more is at 85 cm⁻¹ (78% Bi and 18% La), and adds 1.13. The polar vibrations' mean frequency, weighted by what each adds and taken over inverse squares, is 194 cm⁻¹.", "The lowest optical vibration's kinetic energy is 78% Bi and 18% La, and the highest one's 99% O.", "The remaining notes are on the crystal's structure and ground state.", "Without spin–orbit coupling, a wide gap in r²SCAN of an oxide of Bi is typically within about 10% of the measured edge of absorption."]}, "run_times": {"this_property": ["r²SCAN DFPT Γ-point phonons, permittivity and Born charges with their ground state (10 atoms, 4×4×4 k-mesh, further k-points of its own for the field's response): 52 s on 4 vCPUs (Intel Xeon 6975P-C)."]}}